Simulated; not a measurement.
{"formula": "ZrGa", "space_group": "Cmcm", "property": "Bader charges", "method": {"name": "r²SCAN, with Bader's analysis of the density", "program": "our DFT code", "known_error": "In our tests on over 100 crystals, our DFT code's and VASP's mean charges of an element differed by 0.01 e in the median, and by about 0.3 e at most, in perchlorates, where our DFT code's match a calculation with all the electrons."}, "notes": ["A Bader charge is not an oxidation state: in a salt it's usually smaller, and in an alloy it also counts how the atoms share the space.", "Our own script averages the atoms' charges, and gives any maximum of the density on a bond between two like atoms of a non-metal or metalloid to those atoms.", "Electrons between the atoms, as in an electride, count as an atom's unless the density has a maximum there."], "structure": {"cell": {"a": 3.942, "b": 10.215, "c": 3.822}, "sites": [["Zr", "4c", 0, 0.1428, 0.25], ["Ga", "4c", 0, 0.4192, 0.25]], "relaxed_in": "r²SCAN", "starting_structure": "a calculated one from the Alexandria database"}, "values": {"mean_charges_e": {"Zr": 1.36, "Ga": -1.36}, "mean_basin_volumes_Å3": {"Zr": 16.5, "Ga": 22.0}}, "ground_state": {"method": "r²SCAN", "program": "our DFT code", "energy_above_hull_meV_per_atom": 0, "magnetic_order": "none"}, "run_times": {"this_property": ["Our DFT code, r²SCAN single point with Bader charges (4 atoms, 2,880 k-points): 27 s on 4 vCPUs (AMD EPYC)."]}}